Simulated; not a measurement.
{"formula": "Li2W2O7", "space_group": "P-1", "property": "point defect", "of": {"defect": "Mg on Li's site", "site": ["Li", "2i", 0.1409, 0.5024, 0.7666]}, "method": {"name": "HSE06 supercell at one k-point, with the atoms held where r²SCAN left them after a search in PBEsol, and corrected for its size", "program": "VASP 6.6.1, with our DFT code for the band gap and the permittivities, and pydefect 0.10.1 for the correction"}, "notes": ["Charges from +1 to −1 were calculated, in a supercell of 88 atoms whose images lie 9.6 Å apart. There, at one mean-value k-point, away from Γ, VASP relaxed twelve defect structures with PBEsol, and then, with r²SCAN, the best at each charge that the defect held. A relaxation stops, often at its first step in the second functional, once it is predicted to gain under 4 meV more in the first or 8 meV in the second, and that gain is counted. One that runs out of steps may have up to 50 meV left. The size correction (after Kumagai and Oba) uses a static permittivity of 5.9 to 11.6 by axis. Of two sites it is on the one that is lowest at a charge of +1, by 0.14 eV in PBEsol. Its other charges were started only there, and on another site its levels may differ.", "Only the nearest neighbours are listed, so longer bonds may be left out.", "In such a compound of W, HSE06's gap may be too wide as well as too narrow, and the levels' depths err with it.", "The remaining notes are on the crystal's structure and ground state.", "In a wide-gap oxide of Ti, V, Nb, Ta, Mo or W, the gap in r²SCAN is typically 0 to 15% below the measured edge of absorption, by our tests."], "caution": "Some of these results are doubtful; see the notes after them.", "structure": {"cell": {"a": 5.06, "b": 7.049, "c": 8.33, "alpha": 69.66, "beta": 77.44, "gamma": 84.82}, "sites": [["Li", "2i", 0.3093, 0.2394, 0.4046], ["Li", "2i", 0.1409, 0.5024, 0.7666], ["W", "2i", 0.1873, 0.9507, 0.8354], ["W", "2i", 0.3017, 0.7466, 0.3221], ["O", "2i", 0.0497, 0.1063, 0.6323], ["O", "2i", 0.0799, 0.7118, 0.8679], ["O", "2i", 0.1801, 0.9144, 0.0749], ["O", "2i", 0.1789, 0.5217, 0.3201], ["O", "2i", 0.3553, 0.6868, 0.5362], ["O", "2i", 0.3529, 0.2522, 0.7999], ["O", "2i", 0.4607, 0.0623, 0.266]], "relaxed_in": "r²SCAN", "starting_structure": "a calculated one from the Materials Project"}, "values": {"host_band_gap_eV": 5.11, "stable_charges": [1, 0], "further_charges_may_be_stable": true, "transition_levels": [{"charges": "+1/0", "above_valence_band_eV": 4.15, "below_conduction_band_eV": 0.96}]}, "ground_state": {"method": "r²SCAN", "program": "our DFT code", "energy_above_hull_meV_per_atom": 0, "magnetic_order": "none"}, "notes_on_the_results": {"notes": ["VASP then ran HSE06 on two of the defect's structures and on the perfect cell, with the atoms held. Those are the states that were stable in r²SCAN or might become so, and the hybrid hasn't tested any other charge. The valence-band top is the perfect cell's highest level, moved by r²SCAN's step from its k-point to the true top, and the gap of 5.1 eV is HSE06's by our DFT code. These values leave out spin–orbit coupling, which narrows the ground state's gap by 0.03 eV.", "As the Fermi level rises through the gap, the defect's charge goes from +1 to 0. (+1/0) lies 4.15 eV above the valence-band top and 0.96 eV below the conduction-band bottom. No negative state was found to be stable in the gap (but no starting structure put a second electron into the first one's distortion).", "Counting from the valence-band top, the study from r²SCAN's energies, in the same gap, has (+1/0) at 3.71 eV. That study's energy at a charge of 0 isn't plain r²SCAN's, whose self-interaction tends to spread a carrier. The trapped electron's energy is taken from its orbital, as calculated in the same structure without that carrier.", "At a charge of +1, it has 4 O at 1.92 to 2.06 Å, where Li had 4 O at 1.91 to 2.04 Å (of which 1 O is now 2.66 Å away), and lies 0.6 Å off the site. At a charge of 0, with one unpaired electron and 77% of the atoms' spin on one W, it has 4 O at 1.94 to 2.09 Å, where Li had 4 O at 1.91 to 2.04 Å.", "With self-interaction taken out, the study in r²SCAN traps an electron 1.40 eV from the conduction-band bottom, at a charge of 0. Methods can differ by half an eV or more on such a carrier, even on one structure.", "At a charge of −1 the extra electrons spread widely from each of the search's usual starting structures that settled in PBEsol, whose conduction band lies too low. A DX centre isn't ruled out.", "The remaining notes are on the crystal's structure and ground state.", "The crystal's relaxation moved far from the starting structure."], "on_the_method": {"known_error": "Twenty donors' levels were 0.13 eV from measured ones on average, but the eight deeper than 0.1 eV were 0.3 off and the worst 1.2."}}, "run_times": {"this_property": ["Our DFT code, r²SCAN single point (22 atoms, 45 k-points): 18 s on 4 vCPUs (AMD EPYC).", "Our DFT code, HSE06 single point with band energies (22 atoms, 24 k-points, bands at 4 k-points): 87 s on 16 vCPUs (AMD EPYC).", "Our DFT code, r²SCAN single point with band energies (22 atoms, 72 k-points, bands at 4 k-points): 10 s on 16 vCPUs (AMD EPYC).", "Our DFT code, r²SCAN DFPT Γ-point phonons, permittivity and Born charges with their ground state (22 atoms, 45 k-points, further k-points of its own for the field's response): 45 s on 16 vCPUs (AMD EPYC).", "pydefect, finite-size charge corrections, 24 runs: 2 to 4 s each on 4 vCPUs (AMD EPYC), summing to 70 s.", "Its runs, timed or not, include those on the perfect crystal, and the semilocal search for the defect's structures."]}}